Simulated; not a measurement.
{"formula": "Cu2HgSnSe3S", "space_group": "Cm", "property": "point defect", "of": {"defect": "Sb on Sn's site"}, "method": {"name": "r²SCAN supercell at one k-point, searched from several starting structures in PBEsol, corrected for its size, and set against HSE06's band edges", "program": "VASP 6.6.1, with our DFT code for the band edges and the permittivity, and pydefect 0.10.1 for the correction", "known_error": "Twenty donors' levels were 0.15 eV from measured ones on average, but the seven deeper than 0.1 eV were 0.4 off and the worst 1.4; formation energies were 0.5 eV off for Schottky and Frenkel pairs, nearly all in halides, and a like calculation of neutral oxygen vacancies was 0.8 eV off; those tests had no host whose gap r²SCAN closes."}, "notes": ["Charges from +1 to −1 were calculated, in a supercell of 48 atoms whose images lie 10.8 Å apart. There, at one mean-value k-point, away from Γ, VASP relaxed eleven defect structures with PBEsol, and then, with r²SCAN, the best at each charge that the defect held. A relaxation stops, often at its first step in the second functional, once it is predicted to gain under 4 meV more in the first or 8 meV in the second, and that gain is counted. One that runs out of steps may have up to 50 meV left. The size correction (after Kumagai and Oba) uses a static permittivity of 16.1 to 18.6 by axis, from our DFT code's perturbation theory with r²SCAN. That functional gives this crystal next to no gap, so the permittivity is a rough one, from a coarse k-mesh that avoids the points of high symmetry.", "Only the nearest neighbours are listed, so longer bonds may be left out.", "The remaining notes are on the crystal's structure and ground state.", "r²SCAN puts Cu's and Ag's filled d levels too high, so such a compound's gap is typically 0.6 to 1.1 eV too narrow, and can close."], "caution": "Some of these results are doubtful; see the notes after them.", "values": {"host_band_gap_eV": 0.41, "stable_charges": [1, 0], "further_charges_may_be_stable": true, "transition_levels": [{"charges": "+1/0", "above_valence_band_eV": null, "below_conduction_band_eV": null}], "formation_energy_with_fermi_level_at_valence_band_top_eV": {"+1": 0.26, "0": null}, "formation_energy_with_fermi_level_in_mid_gap_eV": 0.47, "growth_for_these_energies": {"favours_the_defect": "most", "chemical_potentials_from_elements_at_0_K_eV": {"Sb": 0.0, "Sn": -0.43}, "in_equilibrium_with": ["the phases into which the crystal would decompose, in its place", "elemental Sb", "solid HgSe from the Materials Project", "solid SnSe from the Materials Project", "solid HgSb₂Se₄ (structure by analogy)"]}}, "structure": {"cell": {"a": 8.185, "b": 8.199, "c": 6.979, "beta": 125.59}, "sites": [["Cu", "4b", 0, 0.2354, 0], ["Hg", "2a", 0.4898, 0, 0.4815], ["Sn", "2a", 0.9987, 0, 0.4839], ["Se", "2a", 0.611, 0, 0.1987], ["Se", "4b", 0.1371, 0.2431, 0.7715], ["S", "2a", 0.0982, 0, 0.2107]], "relaxed_in": "r²SCAN", "starting_structure": "a calculated one from the Open Quantum Materials Database"}, "ground_state": {"method": "r²SCAN", "program": "our DFT code", "energy_above_hull_meV_per_atom": 11, "magnetic_order": "none"}, "notes_on_the_results": {"notes": ["Aligned by the mean electrostatic potential, HSE06's valence-band top lies 0.53 eV below r²SCAN's, and its conduction-band bottom 0.12 eV below r²SCAN's, whose gap is 0.00 eV with the supercell's settings. Since its bands meet or nearly do, r²SCAN's edges needn't be the same states as HSE06's, so whatever rests on them is rough. Spin–orbit coupling is left out, and may narrow that gap by up to a few tenths of an eV. Unless it is said below, a deep level stays put while those edges move, so its depth changes by that edge's shift.", "The level (+1/0) isn't settled: at a charge of 0, not every starting structure settled in the search for a distortion that traps its electron. It isn't known whether the defect can turn negative.", "At a charge of +1, it has 1 S at 2.50 Å and 3 Se at 2.60 Å, where Sn had 1 S at 2.47 Å and 3 Se at 2.58 Å.", "These energies put the crystal 11 meV per atom above its competing phases of other formulas, which is within the functional's error, so it is taken as level with them, which narrows the chemical potentials' range or fixes them.", "These further numbers aren't settled. By r²SCAN's own states, at +1, 0 and −1, (+1/0) lies 0.19 eV inside the conduction band.", "These numbers aren't settled, and are only for information. With the Fermi level at the valence-band top, the formation energy came out at 0.66 eV or less at a charge of 0. A bound isn't a run's energy, but that of the next charge with a weakly bound carrier added.", "With the Fermi level at the valence-band top, the formation energy is 1.74 eV at a charge of −1. By these runs that charge is never stable, and in a larger cell the defect may not keep it."]}, "run_times": {"this_property": ["Our DFT code, r²SCAN single point (8 atoms, 60 k-points): 9 s on 4 vCPUs (Intel Xeon 6975P-C).", "Our DFT code, HSE06 single point with band energies, 2 runs (8 atoms, 75 k-points): 86 s (bands at 5 k-points) and 2.2 min (bands at 3 k-points) on 16 vCPUs (AMD EPYC).", "Our DFT code, HSE06 single point (8 atoms, 75 k-points): 80 s on 16 vCPUs (AMD EPYC).", "Our DFT code, r²SCAN single point with band energies (8 atoms, 100 k-points, bands at 4 k-points): 17 s on 4 vCPUs (Intel Xeon 6975P-C).", "Our DFT code, r²SCAN DFPT permittivity and Born charges with their ground state (8 atoms, 45 k-points): 6.6 min on 4 vCPUs (AMD EPYC 9R45).", "Our DFT code, r²SCAN DFPT Γ-point phonons with their ground state (8 atoms, 45 k-points): 35 min on 4 vCPUs (AMD EPYC 9R45).", "pydefect, finite-size charge corrections, 10 runs: 2 to 4 s each on 4 vCPUs (Intel Xeon), summing to 29 s.", "Its runs, timed or not, include those on the perfect crystal, and any on an element, but not those behind its hull of competing phases."]}}